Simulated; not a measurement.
{"formula": "LaVO4", "space_group": "P2_1/c", "property": "an insulator's quasiparticle gap, as photoemission measures it", "method": {"name": "G₀W₀, starting from the crystal as relaxed in r²SCAN", "program": "dft", "settings": {"start": "HSE06"}, "as_run": ["G₀W₀ from HSE06, by the DFT code, on the structure that r²SCAN relaxed in the DFT code, with the screening's full dependence on frequency and without spin–orbit coupling or phonons. G₀W₀'s gap includes the effect of the self-energy's off-diagonal terms."], "by_quantity": ["band gap, least direct gap: G₀W₀ from HSE06"], "in_general": "One step of many-body perturbation theory corrects a starting functional's band edges for screened exchange and correlation. Excitons, phonons and spin–orbit coupling, which usually lower absorption edges, are left out. Started from r²SCAN it averaged 0.1 eV above 24 simple solids' measured gaps, and started from HSE06 0.3, scattering by 0.2. Those tests extrapolated the basis, where this calculation takes the DFT code's correction for it, and their errors needn't hold where compact d or f levels form a band edge. None of these tests had the self-energy's off-diagonal terms. The DFT code calculates the quasiparticle levels. Our own scripts extrapolate them in k-points, apply the DFT code's correction for the incomplete basis and the effect of its off-diagonal terms, interpolate the corrections onto the crystal's denser bands, and for heavy atoms may estimate spin–orbit coupling from its effect in r²SCAN."}, "caution": "Some of these results are doubtful; see the notes after them.", "structure": {"cell": {"a": 6.724, "b": 7.29, "c": 8.4, "beta": 125.73}, "sites": [["La", "4e", 0.1756, 0.1564, 0.2781], ["V", "4e", 0.3138, 0.6649, 0.1988], ["O", "4e", 0.1116, 0.6562, 0.6141], ["O", "4e", 0.1814, 0.0016, 0.7541], ["O", "4e", 0.3424, 0.6054, 0.0181], ["O", "4e", 0.391, 0.2202, 0.1183]], "relaxed_in": "r²SCAN", "starting_structure": "a measured one from the Crystallography Open Database"}, "values": {"band_gap_by_G₀W₀_from_HSE06_in_eV": 5.86, "least_direct_gap_by_G₀W₀_from_HSE06_in_eV": 5.96, "excess_of_the_least_direct_gap_over_the_band_gap_by_G₀W₀_from_HSE06_in_eV": 0.1}, "notes_on_the_results": {"notes": ["G₀W₀ from HSE06, by the DFT code, on the structure that r²SCAN relaxed in the DFT code, with the screening's full dependence on frequency and without spin–orbit coupling or phonons. G₀W₀'s gap includes the effect of the self-energy's off-diagonal terms.", "Band gap by G₀W₀: 5.86 eV, indirect, from the zone-boundary point k = (0.5, 0, 0) to a point near k = (0.33, 0.33, 0.07). The least direct gap is 5.96 eV, at a point near k = (0.33, 0.11, 0.13). Here k is in the reciprocal axes of the conventional cell.", "In HSE06, G₀W₀'s two edge states lie 5.15 eV apart. The quasiparticles' weights Z are 0.78 at the top and 0.78 at the bottom.", "Convergence: 20 k-points, with the screening and the empty bands cut off at 100 eV, give an unconverged 6.13 eV between the two states that form the edges once the basis is corrected, but before the bands mix. Extrapolating the mesh, from 8 and 20 points, changes that by −0.01 eV. The DFT code's own correction for the incomplete basis, taken from two further runs on that finer mesh, one without it and one with it and with the program's own choice of bands and screening cutoff, changes it by −0.27 eV. The self-energy's off-diagonal terms, which let the bands mix, are from one more run on that mesh, with more bands, and change the gap by +0.01 eV. An edge lies between the mesh's points, where the correction is interpolated. The numerical error is about ±0.26 eV, mostly from the basis. That error's share from the basis isn't measured for this crystal, but is taken as 40% of the correction, and at least 0.25 eV. That of the mixing is taken as 1% of the gap.", "HSE06 can mix the empty f levels of La with the d levels, which the off-diagonal terms can undo. The weights Z, the gaps between the same states and any remark on the bands' order are for the states before they mix. The compact d and f levels of La and V converge very slowly with the basis in GW, so where they form a band edge, the gap rests on the DFT code's correction for that basis, and may be off by a few tenths of an eV. But its accuracy isn't established for V, where the error may be larger. Spin–orbit coupling changes r²SCAN's gap by under 0.02 eV.", "The self-energy's off-diagonal terms, which G₀W₀ usually leaves out, are included here. They change its band gap by +0.01 eV, and that figure may be off by an amount that isn't measured for this crystal."], "on_the_method": {"caveats": ["HSE06 can mix the empty f levels of La with the d levels, which the off-diagonal terms can undo. The weights Z, the gaps between the same states and any remark on the bands' order are for the states before they mix. The compact d and f levels of La and V converge very slowly with the basis in GW, so where they form a band edge, the gap rests on the DFT code's correction for that basis, and may be off by a few tenths of an eV. But its accuracy isn't established for V, where the error may be larger.", "The self-energy's off-diagonal terms, which G₀W₀ usually leaves out, are included here. They change its band gap by +0.01 eV, and that figure may be off by an amount that isn't measured for this crystal.", "An edge lies between the mesh's points, where the correction is interpolated. The numerical error is about ±0.26 eV, mostly from the basis. That error's share from the basis isn't measured for this crystal, but is taken as 40% of the correction, and at least 0.25 eV. That of the mixing is taken as 1% of the gap."], "uncertainty_of_the_calculation": {"band gap": "0.26 eV"}}}, "run_times": {"this_calculation": ["G₀W₀@HSE06 quasiparticle energies with their ground state, 2 runs (24 atoms, 855 bands, 100 eV screening cutoff): 73 s (8 k-points) and 7.2 min (20 k-points) on 16 vCPUs.", "G₀W₀@HSE06 quasiparticle energies without the basis correction, with their ground state (24 atoms, 20 k-points, 855 bands, 100 eV screening cutoff): 88 s on 16 vCPUs (Intel Xeon).", "G₀W₀@HSE06 quasiparticle energies with the basis correction, with their ground state (24 atoms, 20 k-points, 610 bands, 101 eV screening cutoff): 3.4 min on 16 vCPUs (Intel Xeon).", "G₀W₀@HSE06 quasiparticle energies with the basis correction and off-diagonal terms, with their ground state (24 atoms, 20 k-points, 748 bands, 101 eV screening cutoff): 11 min on 16 vCPUs (Intel Xeon).", "r²SCAN single point with band energies, 2 runs (24 atoms, 36 k-points): 12 s (bands at 7 k-points) and 15 s (bands at 2 k-points) on 4 vCPUs (AMD EPYC).", "r²SCAN+SOC single point with band energies (24 atoms, 36 k-points, with a search for the band edges over many further k-points): 32 s on 16 vCPUs (AMD EPYC).", "Together these used 6.8 vCPU-hours."]}}